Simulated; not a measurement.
{"formula": "Ca2Pt4Ga3", "space_group": "Cmce", "property": "Bader charges", "method": {"name": "r²SCAN, with Bader's analysis of the density", "program": "our DFT code", "known_error": "In our tests on over 100 crystals, our DFT code's and VASP's mean charges of an element differed by 0.01 e in the median, and by about 0.3 e at most, in perchlorates, where our DFT code's match a calculation with all the electrons."}, "notes": ["Sites are numbered by element in the order of the structure's list, and are given only where an element's atoms differ by 0.05 e or more.", "A Bader charge is not an oxidation state: in a salt it's usually smaller, and in an alloy it also counts how the atoms share the space.", "Our own script averages the atoms' charges, and gives any maximum of the density on a bond between two like atoms of a non-metal or metalloid to those atoms.", "Electrons between the atoms, as in an electride, count as an atom's unless the density has a maximum there.", "The values leave out spin–orbit coupling."], "structure": {"cell": {"a": 5.669, "b": 15.222, "c": 7.442}, "sites": [["Ca", "8f", 0, 0.1042, 0.4088], ["Pt", "8e", 0.25, 0.4346, 0.25], ["Pt", "8f", 0, 0.1809, 0.0226], ["Ga", "4a", 0, 0, 0], ["Ga", "8e", 0.25, 0.2666, 0.25]], "relaxed_in": "r²SCAN", "starting_structure": "a calculated one from the Alexandria database"}, "values": {"mean_charges_e": {"Ca": 1.41, "Pt": -1.11, "Ga": 0.54}, "charges_of_unlike_sites_e": {"Pt1": -1.03, "Pt2": -1.2}, "mean_basin_volumes_Å3": {"Ca": 12.6, "Pt": 23.7, "Ga": 13.4}}, "ground_state": {"method": "r²SCAN", "program": "our DFT code", "energy_above_hull_meV_per_atom": 6, "magnetic_order": "none"}, "run_times": {"this_property": ["Our DFT code, r²SCAN single point with Bader charges (18 atoms, 320 k-points): 29 s on 16 vCPUs (AMD EPYC)."]}}